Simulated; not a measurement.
{"formula": "RbPtPaSe3", "space_group": "Cmcm", "property": "band gap", "method": {"name": "HSE06, without phonons or spin–orbit coupling, but for the values that name the coupling", "program": "dft", "known_error": "In our three tests on gaps that end in an empty f level, HSE06 without spin–orbit coupling lay 0 to 1.1 eV above the measured optical gap."}, "notes": ["The change that spin–orbit coupling makes to the gap is from HSE06 made self-consistent with it.", "Coordinates of k are in the reciprocal axes of the conventional cell.", "The remaining notes are on the crystal's structure and ground state.", "Few compounds of Pa have been made, so a missing competing phase is likelier than usual.", "The ground state's two gaps alone don't show whether spin–orbit coupling has inverted the bands."], "values": {"band_gap_eV": 1.27, "gap_type": "direct", "valence_top_at": "zone-boundary point k = (0, 1, 0)", "conduction_bottom_at": "zone-boundary point k = (0, 1, 0)", "least_direct_gap_eV": 1.27, "band_gap_with_spin_orbit_eV": 1.13, "gap_type_with_spin_orbit": "indirect", "least_direct_gap_with_spin_orbit_eV": 1.17}, "structure": {"cell": {"a": 4.059, "b": 15.236, "c": 10.317}, "sites": [["Rb", "4c", 0, 0.2501, 0.25], ["Pt", "4c", 0, 0.5288, 0.25], ["Pa", "4a", 0, 0, 0], ["Se", "4c", 0, 0.9285, 0.25], ["Se", "8f", 0, 0.3735, 0.5519]], "relaxed_in": "r²SCAN+rVV10", "starting_structure": "a calculated one from the Alexandria database"}, "ground_state": {"method": "r²SCAN+rVV10", "program": "dft", "energy_above_hull_meV_per_atom": 10, "band_gap_eV": 0.48, "band_gap_with_spin_orbit_eV": 0.34, "magnetic_order": "none"}, "notes_on_the_results": {"notes": ["The conduction bands are as low at a point near k = (0.33, 0.33, 0), to within 0.01 eV."]}, "run_times": {"this_property": ["HSE06 single point with band energies, 2 runs (12 atoms): 2.4 min (20 k-points, bands at 4 k-points) and 6.8 min (81 k-points, bands at 5 k-points) on 16 vCPUs (Intel Xeon).", "HSE06 single point (12 atoms, 48 k-points): 1.9 min on 16 vCPUs (Intel Xeon).", "HSE06+SOC single point with band energies (12 atoms, 48 k-points, bands at 1 k-point): 80 min on 16 vCPUs (Intel Xeon).", "Together these used 24 vCPU-hours."]}}